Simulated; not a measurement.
{"formula": "Nb14MoSn", "space_group": "P4/mmm", "property": "orbital make-up of the electronic states", "method": {"name": "r²SCAN, with Löwdin's projections of the states", "program": "our DFT code", "known_error": "In our tests on 61 crystals, our DFT code and VASP agreed within 0.05 eV on a centre and 1 point on a share nine times in ten, but another choice of orbitals often changes a share by 10 to 60% of itself, and typically moves a centre by 0.1 eV, or by 0.3 for an early metal's d and 0.7 for a metal's p."}, "notes": ["Our DFT code projects the states on free atoms' orbitals, made orthogonal by Löwdin's method, and our own script averages over energy, so counts and shares are approximate.", "A shell's centre is the mean energy of the middle 80% of its filled states, over all its element's atoms, and its marks are the means around their 10% and 90% points. Its count includes its share of the bonds, so a formally empty shell has one too.", "Energies are from the Fermi level, and states are counted down to −17 eV. A shell may have gaps between its marks, so its centre is a mean and needn't be a level. Weight in a distant band can pull a mark far out, and the centre too.", "Densities of states are of both spins, and are converged to about 5%, except beside narrow peaks and in dips. Those at the Fermi level are averaged over about 0.1 eV, so beside a steep edge they take in its tail.", "The rest of the states lies in shells that aren't named, such as most elements' outer s, or in no orbital, as between the atoms. Most metals' empty p shells aren't projected on, so their neighbours' counts and shares take in part of that weight.", "These states are calculated without spin–orbit coupling, which would split Sn 5p."], "structure": {"cell": {"a": 6.618, "c": 6.606}, "sites": [["Nb", "1a", 0, 0, 0], ["Nb", "1c", 0.5, 0.5, 0], ["Nb", "2e", 0, 0.5, 0.5], ["Nb", "2f", 0, 0.5, 0], ["Nb", "8r", 0.2423, 0.2423, 0.2488], ["Mo", "1b", 0, 0, 0.5], ["Sn", "1d", 0.5, 0.5, 0.5]], "relaxed_in": "r²SCAN", "starting_structure": "a calculated one from the Alexandria database"}, "values": {"filled_shells": {"Nb 4d": {"electrons_per_atom": 4.2, "centre_eV": -1.76, "lower_mark_eV": -3.5, "upper_mark_eV": -0.4}, "Mo 4d": {"electrons_per_atom": 5.2, "centre_eV": -2.0, "lower_mark_eV": -3.4, "upper_mark_eV": -0.6}, "Sn 5s": {"electrons_per_atom": 1.2, "centre_eV": -8.56, "lower_mark_eV": -8.8, "upper_mark_eV": -5.3}, "Sn 5p": {"electrons_per_atom": 2.8, "centre_eV": -3.41, "lower_mark_eV": -4.8, "upper_mark_eV": -1.1}}, "states_at_the_fermi_level_per_eV_per_atom": 1.12, "mean_states_per_eV_per_atom_in_ranges_from_the_fermi_level": {"−1.5 to 0 eV": 1.28, "−0.3 to 0 eV": 1.27, "0 to 0.3 eV": 0.94, "0 to 1.5 eV": 0.65}, "shares_at_the_fermi_level_percent": {"Nb 4d": 80, "Mo 4d": 4, "Sn 5p": 2, "Sn 5s": 1, "the rest": 13}, "states_at_the_fermi_level_per_eV_per_atom_of_its_element": {"Nb 4d": 1.02, "Mo 4d": 0.8, "Sn 5s": 0.11, "Sn 5p": 0.33}}, "ground_state": {"method": "r²SCAN", "program": "our DFT code", "energy_above_hull_meV_per_atom": 34, "magnetic_order": "none"}, "notes_on_the_results": {"notes": ["Within 1.5 eV of the Fermi level the density of states, per eV and atom and averaged over about 0.1 eV, is highest (1.63) at the lower end of that range. Within 1.5 eV of the Fermi level it is lowest (0.40) at +1.05 eV."]}, "run_times": {"this_property": ["Our DFT code, r²SCAN single point with density of states (16 atoms, 6×6×6 k-mesh, 10×10×10 k-mesh for the density of states): 59 s on 16 vCPUs (Intel Xeon)."]}}